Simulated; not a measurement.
{"formula": "BaPdIn2Si", "space_group": "I4mm", "property": "orbital make-up of the electronic states", "method": {"name": "r²SCAN, with Löwdin's projections of the states", "program": "our DFT code", "known_error": "In our tests on 61 crystals, our DFT code and VASP agreed within 0.05 eV on a centre and 1 point on a share nine times in ten, but another choice of orbitals often changes a share by 10 to 60% of itself, and typically moves a centre by 0.1 eV, or by 0.3 for an early metal's d and 0.7 for a metal's p."}, "notes": ["Our DFT code projects the states on free atoms' orbitals, made orthogonal by Löwdin's method, and our own script averages over energy, so counts and shares are approximate.", "A shell's centre is the mean energy of the middle 80% of its filled states, over all its element's atoms, and its marks are the means around their 10% and 90% points. Its count includes its share of the bonds, so a formally empty shell has one too.", "Energies are from the Fermi level, and states are counted down to −12 eV, or −17 for Ba 5p, In 5s, In 5p and Si 3p. A shell may have gaps between its marks, so its centre is a mean and needn't be a level. Weight in a distant band can pull a mark far out, and the centre too.", "Densities of states are of both spins, and are converged to about 5%, except beside narrow peaks and in dips. Those at the Fermi level are averaged over about 0.1 eV, so beside a steep edge they take in its tail.", "The rest of the states lies in shells that aren't named, such as most elements' outer s, or in no orbital, as between the atoms. Most metals' empty p shells aren't projected on, so their neighbours' counts and shares take in part of that weight.", "The empty d shell of Ba is projected on for the shares, and not for the counts.", "The d shell of Ba is wide enough to take in part of the neighbours' states, so its weight at the Fermi level can be too high.", "These states are calculated without spin–orbit coupling, which would split Ba 5p and In 5p."], "values": {"filled_shells": {"Ba 5p": {"electrons_per_atom": 5.9, "centre_eV": -13.47, "lower_mark_eV": -13.6, "upper_mark_eV": -12.5}, "Pd 4d": {"electrons_per_atom": 9.4, "centre_eV": -3.15, "lower_mark_eV": -4.3, "upper_mark_eV": -2.0}, "In 5s": {"electrons_per_atom": 1.2, "centre_eV": -5.38, "lower_mark_eV": -8.7, "upper_mark_eV": -1.3}, "In 5p": {"electrons_per_atom": 2.1, "centre_eV": -3.12, "lower_mark_eV": -8.5, "upper_mark_eV": -0.5}, "Si 3p": {"electrons_per_atom": 3.1, "centre_eV": -2.54, "lower_mark_eV": -6.3, "upper_mark_eV": -0.6}}, "states_at_the_fermi_level_per_eV_per_atom": 0.42, "mean_states_per_eV_per_atom_in_ranges_from_the_fermi_level": {"−1.5 to 0 eV": 0.47, "−0.3 to 0 eV": 0.42, "0 to 0.3 eV": 0.42, "0 to 1.5 eV": 0.32}, "shares_at_the_fermi_level_percent": {"In 5p": 32, "Si 3p": 21, "Ba 5d": 19, "In 5s": 10, "Pd 4d": 10, "the rest": 8}, "states_at_the_fermi_level_per_eV_per_atom_of_its_element": {"Ba 5d": 0.41, "Pd 4d": 0.21, "In 5s": 0.11, "In 5p": 0.34, "Si 3p": 0.44}}, "structure": {"cell": {"a": 4.62, "c": 11.453}, "sites": [["Ba", "2a", 0, 0, 0], ["Pd", "2a", 0, 0, 0.3788], ["In", "4b", 0, 0.5, 0.2473], ["Si", "2a", 0, 0, 0.5905]], "relaxed_in": "r²SCAN", "starting_structure": "a calculated one from the Open Quantum Materials Database"}, "ground_state": {"method": "r²SCAN", "program": "our DFT code", "energy_above_hull_meV_per_atom": 56, "magnetic_order": "none"}, "notes_on_the_results": {"notes": ["Within 1.5 eV of the Fermi level the density of states, per eV and atom and averaged over about 0.1 eV, is highest (0.68) at −1.15 eV. Within 1.5 eV of the Fermi level it is lowest (0.18) at +1.30 eV."]}, "run_times": {"this_property": ["Our DFT code, r²SCAN single point with density of states, 2 runs (5 atoms, 8×8×8 k-mesh, 15×15×15 k-mesh for the density of states): 94 to 95 s each on 4 vCPUs (Intel Xeon).", "Of these, the runs added for the analysis of the shells (methods run: r²SCAN) used 6.3 vCPU-minutes.", "Of these, the runs added for the analysis of the Fermi level (methods run: r²SCAN) used 6.3 vCPU-minutes.", "A calculation may also rest on runs that weren't added for it."]}}